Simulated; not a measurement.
{"formula": "Ba3Zr2S7", "space_group": "P4_2/mnm", "property": "a calculation that gave no result", "of": "the band gap as a Kohn–Sham gap plus an explicit derivative discontinuity", "method": {"name": "the GLLB-SC potential, starting from the crystal as relaxed in r²SCAN+rVV10", "program": "GPAW 26.7.0", "in_general": "Kuisma and colleagues' potential (2010) models exact exchange, and jumps when an electron is added. It runs self-consistently on the ground state's structure, in any antiferromagnetic order, without spin–orbit coupling. Against measured gaps (Tran and Blaha's list, 2017), at measured cells, ours err by 0.35 eV without bias for 29 common s–p semiconductors. They average 0.8 eV too high for 19 wide-gap insulators, and 0.9 too low for four copper(I) compounds. GPAW gives the levels and the discontinuity, and our own scripts find the band edges. Any check in JDFTx uses pseudopotentials from an atomic solver of our own, since it can't read GPAW's files."}, "notes": ["Its times may leave out other runs that it had begun."], "structure": {"cell": {"a": 7.094, "c": 25.373}, "sites": [["Ba", "4f", 0.2455, 0.2455, 0], ["Ba", "8j", 0.2624, 0.2624, 0.1813], ["Zr", "8j", 0.2506, 0.2506, 0.4002], ["S", "4e", 0, 0, 0.1111], ["S", "4e", 0, 0, 0.4176], ["S", "4g", 0.2087, 0.7913, 0], ["S", "8h", 0, 0.5, 0.0956], ["S", "8j", 0.2174, 0.2174, 0.3019]], "relaxed_in": "r²SCAN+rVV10", "starting_structure": "a measured one from the Crystallography Open Database"}, "notes_on_the_results": {"notes": ["It was stopped before it finished."]}, "run_times": {"this_calculation": ["GPAW, GLLB-SC ground state and band-edge search, unfinished (48 atoms, 16 k-points): 6.0 h on 16 vCPUs (AMD EPYC)."]}}